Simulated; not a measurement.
{"formula": "KTl2In3Br6", "space_group": "C2/m", "property": "spin–orbit splittings at the band edges", "method": {"name": "r²SCAN with spin–orbit coupling", "program": "dft", "known_error": "In our tests on 11 semiconductors with no atom heavier than tellurium, r²SCAN's split-off energies were typically 5% under the measured ones (in Carrier and Wei, arXiv:cond-mat/0403409), while its gaps are usually too narrow, and its spin splittings have had only one test against measurement (Sakano et al., arXiv:1205.3005)."}, "notes": ["The bands, and so the gap, were made self-consistent with spin–orbit coupling, with no atom moved.", "The crystal has an inversion, which with time reversal keeps every level twofold, so no band's spins are split.", "Coordinates of k are in the reciprocal axes of the conventional cell.", "The remaining notes are on the crystal's structure and ground state.", "Without spin–orbit coupling, the gap in r²SCAN+rVV10 of a halide of Tl or Pb is typically about 10% too narrow.", "With spin–orbit coupling a gap in r²SCAN+rVV10 is usually too narrow, so it needn't be nearer the real one than the gap without."], "caution": "The crystal's structure or ground state is in some doubt; see the notes after the results.", "structure": {"cell": {"a": 18.843, "b": 4.879, "c": 8.779, "beta": 91.96}, "sites": [["K", "2a", 0, 0, 0], ["Tl", "4i", 0.3175, 0, 0.7456], ["In", "2c", 0, 0, 0.5], ["In", "4i", 0.3314, 0, 0.2445], ["Br", "4i", 0.1661, 0, -0.007], ["Br", "4i", 0.1675, 0, 0.5012], ["Br", "4i", 0.4962, 0, 0.2451]], "relaxed_in": "r²SCAN+rVV10", "starting_structure": "a calculated one from the Alexandria database"}, "values": {"r²SCAN_gap_without_the_coupling_eV": 2.09, "r²SCAN_gap_with_the_coupling_eV": 1.91, "valence_top_at": "near k = (0.44, 0.44, 0)", "conduction_bottom_at": "Γ", "valence_spin_splitting_meV": 0, "valence_spin_splitting_coefficient_α_eV_Å": 0, "conduction_spin_splitting_meV": 0, "conduction_spin_splitting_coefficient_α_eV_Å": 0}, "ground_state": {"method": "r²SCAN+rVV10", "program": "dft", "energy_above_hull_meV_per_atom": 44, "magnetic_order": "none"}, "notes_on_the_results": {"notes": ["Without the coupling, neither edge is a threefold level that lies clear of the other bands, so no split-off energy is given.", "The remaining notes are on the crystal's structure and ground state.", "The crystal's relaxation moved far from the starting structure."]}, "run_times": {"this_property": ["r²SCAN single point (12 atoms, 24 k-points): 9 s on 4 vCPUs (Intel Xeon).", "r²SCAN single point (12 atoms, 120 k-points): 6 s on 16 vCPUs (Intel Xeon).", "r²SCAN single point with band energies, 2 runs (12 atoms, 24 k-points): 10 s (bands at 78 k-points) and 10 s (bands at 85 k-points) on 16 vCPUs (Intel Xeon).", "r²SCAN single point with band energies, 2 runs (12 atoms, 24 k-points): 18 s (bands at 34 k-points) and 19 s (bands at 36 k-points) on 4 vCPUs (Intel Xeon).", "r²SCAN+SOC single point with band energies (12 atoms, 24 k-points, with a search for the band edges over many further k-points): 36 s on 16 vCPUs (Intel Xeon).", "Together these used 20 vCPU-minutes."]}}